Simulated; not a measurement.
{"formula": "CoGeS", "space_group": "P2_1/c", "property": "refractive index and optical absorption", "method": {"name": "r²SCAN by independent particles, moved to HSE06's gap, without excitons, local fields, phonons or spin–orbit coupling", "program": "dft", "known_error": "In our tests on 54 crystals with direct gaps over 1.2 eV, it missed the refractive index measured below the gap by 3% on average, while Abbe numbers were about a quarter too high, and absorption near the edge was often only half the measured."}, "notes": ["The onsets share the error of HSE06's gap. In our tests on eight compounds of Cr, Fe, Co or Ni without moments, HSE06's gap was always wider than the measured one, by 0.5 to 2.3 eV, about as much as it lay above plain r²SCAN's.", "Coordinates of k are in the reciprocal axes of the conventional cell."], "caution": "Some of these results are doubtful; see the notes after them.", "values": {"refractive_index_at_long_wavelengths": 4.86, "electronic_permittivity": 23.6, "refractive_index_at_589_nm": 4.91, "refractive_index_at_589_nm_by_polarisation": {"at 51° from a": 4.5, "along b": 5.16, "at 28° from c": 5.07}, "birefringence_at_long_wavelengths": 0.391, "birefringence_at_589_nm": 0.662, "abbe_number": null, "onset_of_direct_absorption_at_1_per_μm_eV": 0.86, "onset_above_band_gap_eV": 0.43, "onset_of_direct_absorption_at_10_per_μm_eV": 1.08, "direct_absorption_at_589_nm_per_μm": 51, "efficiency_of_an_ideal_solar_cell_0.5_μm_thick_by_direct_absorption_percent": 8.6}, "structure": {"cell": {"a": 5.699, "b": 5.673, "c": 5.723, "beta": 112.07}, "sites": [["Co", "4e", 0.2082, 0.0106, 0.1983], ["Ge", "4e", 0.3555, 0.6344, 0.1257], ["S", "4e", 0.1534, 0.1296, 0.8191]], "relaxed_in": "r²SCAN", "starting_structure": "a calculated one from the Alexandria database"}, "ground_state": {"method": "r²SCAN", "program": "dft", "energy_above_hull_meV_per_atom": 22, "magnetic_order": "none"}, "notes_on_the_results": {"notes": ["Every transition is moved up by 0.17 eV, which makes the least direct gap 0.77 eV, as in HSE06. The band gap in HSE06 is 0.43 eV, and without phonons nothing is absorbed between the two.", "The transition across r²SCAN's least direct gap, at the zone-boundary point k = (0.5, 0, 0), is forbidden or nearly so: its Kane energy 2|p|²/m is under 0.01 eV. The first transition at that point whose mean Kane energy is 1 eV or more lies 0.70 eV higher.", "Some polarisation reaches 1 per μm at 0.84 eV, and at 0.97 eV all of them do, a spread of 0.13 eV. The first polarisation lies at 28° from c and the last along b, 90° apart.", "Up to 8 eV, the mean ε₂, smoothed, has a peak of 24 at 3.1 eV.", "Light of 589 nm lies above the direct gap, so the index there is the real part of a complex one, which we haven't tested and which can change fast with the wavelength. The mean index doesn't rise from 656 nm to 486, where it is 5.15 and 4.33, so it has no Abbe number.", "Sunlight (AM1.5G) offers 66.8 mA/cm² above the band gap of 0.43 eV, of which a film 500 nm thick on a mirror, with no reflection at its front, absorbs 52.7 by direct transitions. With only the radiative loss of a perfect absorber with that gap, a film's efficiency would be 8.6%.", "If this gap lies between the filled and the empty d levels of Co, HSE06 may overstate it, since in pyrite it sets such levels over 1 eV farther apart than GW does (Zhang and Jiang, 2021, Front. Chem. 9, 747972). The onsets would then be too high, and the index too low.", "The remaining notes are on the crystal's structure and ground state.", "Learned potentials relaxed some other structures of this formula and put them higher, and DFT didn't calculate them, so one may still be lower.", "In r²SCAN, a gap as narrow as this crystal's is often half the real one, or less."]}, "run_times": {"this_property": ["HSE06 single point with band energies, 2 runs (12 atoms, 96 k-points): 35 s (bands at 8 k-points) and 41 s (bands at 5 k-points) on 16 vCPUs (AMD EPYC).", "HSE06 single point (12 atoms, 96 k-points): 74 s on 16 vCPUs (AMD EPYC).", "r²SCAN single point with independent-particle optics, 2 runs (12 atoms, 180 k-points): 40 s (1 k-point for the optics, 37 empty bands) and 24 min (57 empty bands) on 4 vCPUs (AMD EPYC).", "Together these used 2.3 vCPU-hours."]}}